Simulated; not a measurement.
{"formula": "RbZn(HSeO3)2Cl", "space_group": "P2/c", "property": "lattice thermal conductivity", "of": {"temperature_K": 600}, "method": {"name": "the phonons' Boltzmann equation with three-phonon, four-phonon and isotope scattering, and wave-like tunnelling between branches, on forces from r²SCAN", "program": "The DFT code, phono3py 4.13 and FourPhonon 1.3, with our own scripts for the force constants", "known_error": "In our tests near 300 K, some in PBEsol, crystals that were too anharmonic for this method or had imaginary modes came out at 0.3 to 4 times the measured value."}, "notes": ["An element's sites are numbered in the order in which the structure lists them.", "Wavevectors q are in the reciprocal axes of the conventional cell.", "The remaining notes are on the crystal's structure and ground state.", "The gap in r²SCAN is typically 20 to 30% too narrow, by our tests."], "caution": "Some of these results are doubtful; see the notes after them.", "structure": {"cell": {"a": 6.426, "b": 6.157, "c": 10.733, "beta": 103.28}, "sites": [["Rb", "2e", 0, 0.1628, 0.25], ["Zn", "2f", 0.5, 0.5605, 0.25], ["H", "4g", 0.0687, 0.341, 0.589], ["Se", "4g", 0.2954, 0.311, 0.9886], ["Cl", "2f", 0.5, 0.9338, 0.25], ["O", "4g", 0.0326, 0.2155, 0.926], ["O", "4g", 0.2463, 0.4523, 0.1157], ["O", "4g", 0.3135, 0.491, 0.3835]], "relaxed_in": "r²SCAN", "starting_structure": "a measured one from the Crystallography Open Database"}, "values": {"conductivity_W_per_m_K": null}, "ground_state": {"method": "r²SCAN", "program": "dft", "energy_above_hull_meV_per_atom": 0, "magnetic_order": "none"}, "notes_on_the_results": {"notes": ["The conductivity isn't settled, since the calculation gives its phonons a mean width of 15.5% of their frequencies, counting none as over 100%, which is too wide for the method, whose limit is 8%. That width may be the method's error, since the crystal has stiff bonds, with phonons up to 3156 cm⁻¹, and where such bonds swing, as in a molecular ion, this method can overstate four-phonon scattering. Without four-phonon scattering, whose calculated rates are unsure once they are so high, the mean width would be 6.2%. The fitted force constants give no imaginary phonon.", "The solution itself came to 1.08 W/(m K), as a mean over directions. That and the figures below may be far off, and count as no values. In our tests, crystals that were too anharmonic mostly came out at 0.4 to 0.9 times their measured conductivities, but CuI at 4 times. The force constants were fitted to the forces in 70 randomly displaced supercells, with Born charges found by perturbation theory with r²SCAN.", "By direction, the solution came to 1.18 W/(m K) along a, 0.99 along b and 1.07 along c.", "The heat capacity is 2.24 MJ/(m³ K). In displacements as large as classical thermal motion's, the cubic forces are 24% of the harmonic ones. The strongest bonds set that figure, which says little of a loosely held atom. Over all the modes, most of which carry little heat, the phonons' widths are on average 15.5% of their frequencies, and would be 6.2% without four-phonon scattering. Four-phonon collisions make 28% of the scattering of those that carry the heat.", "Half of the heat is carried by phonons below 36 cm⁻¹, and nine tenths below 176, in a spectrum that reaches 3156 and whose widest gap runs from 1243 to 3062. Half is carried by free paths of over 5.4 nm, in modes that hold 0.64% of the heat capacity. Half is carried by phonons that are faster than 1.8 km/s, and half by those that live longer than 2.5 ps. These medians follow whichever modes still carry the heat, so more scattering can raise them.", "By frequency, in steps of 50 cm⁻¹ from zero, the shares of the heat are 70, 14, 5, 3, 3 and 1%, with 5% above 300. By branch, counted from the lowest at each wavevector, the first 6 carry 18, 22, 28, 5, 4 and 1%, and the other 72 together 23%.", "These are the 8 modes with the largest shares of the heat on this mesh of 245 wavevectors, each with its number of equivalent wavevectors, its frequency, speed and lifetime, and their joint share: branch 3 at q = (0, 0, 1/5), ×2, 31 cm⁻¹, 4.6 km/s, 8.2 ps, 6.0%; branch 3 at q = (1/7, 0, 0), ×2, 26 cm⁻¹, 3.4 km/s, 9.8 ps, 4.7%; branch 3 at q = (0, 1/7, 1/5), ×4, 38 cm⁻¹, 3.6 km/s, 3.0 ps, 2.8%; branch 1 at q = (0, 0, 1/5), ×2, 13 cm⁻¹, 2.1 km/s, 17 ps, 2.7%; branch 3 at q = (0, 1/7, 0), ×2, 21 cm⁻¹, 2.6 km/s, 7.0 ps, 2.2%; branch 3 at q = (1/7, 1/7, −1/5), ×4, 40 cm⁻¹, 3.6 km/s, 2.2 ps, 2.0%; branch 2 at q = (1/7, 0, −1/5), ×2, 20 cm⁻¹, 2.2 km/s, 9.8 ps, 2.0%; branch 3 at q = (1/7, 0, −1/5), ×2, 35 cm⁻¹, 4.1 km/s, 2.5 ps, 1.7%. The modes nearest Γ also stand for the longer waves that the mesh misses, so their shares, and those of the lowest frequencies, depend on the mesh. The four-phonon rates are sampled at random, so the lifetime and share of a mode that is scattered mostly that way can be far off.", "It would be 16% higher without four-phonon scattering, the same with one isotope of each element, and the same by relaxation times. Tunnelling between modes gives 66% of it, or 0.72 W/(m K), which is left out of the shares of the heat above. Our own correction for the longest sound waves, which phono3py's mesh samples poorly, gives 5% of the conductivity. In grains of 100 nm, whose walls scatter every phonon, it is 1.04 W/(m K), or 96% as much. That includes 0.72 W/(m K) of tunnelling, which was calculated again with the walls' scattering added to the modes' widths. Of the heat in those grains, tunnelling aside, half is carried below 37 cm⁻¹ and nine tenths below 196, and the lowest three branches carry 64%. With tunnelling, the conductivity within such a grain is 1.14 W/(m K) along a, 0.98 along b and 1.01 along c. Tunnelling isn't calculated again for the mean values without four-phonon scattering and with one isotope of each element, but is held at 0.72 W/(m K).", "By the fitted force constants, the lowest optical mode at Γ is 58 cm⁻¹, moving the atoms mostly along a, with 63% of its kinetic energy on Se and 34% on O (18% on O1); and the lowest mode of the waves that double the cell, at q = (0, 1/2, 0), is 27 cm⁻¹, moving the atoms mostly along a, with 46% of its kinetic energy on Se, 25% on O, 15% on Zn and 11% on Rb. Under 40 cm⁻¹ the fit can be off by tens of cm⁻¹, and can hide a weak instability. A mode can be low because its atoms are heavy, so these shares needn't show which atom is held most loosely.", "At 600 K its phonons are strongly damped. Heat then also shifts their frequencies, which is left out, and can change the value by a third or more. The widths and the four-phonon share may be too high, and the conductivity too low, since the crystal has stiff bonds, with phonons up to 3156 cm⁻¹, and where such bonds swing, as in a molecular ion, this method can overstate four-phonon scattering. Hydrogen's zero-point motion is large, and its effect on the force constants is left out. In our test, r²SCAN gave LiH 1.5 times its measured conductivity, and NaH 3 times a pressed pellet's.", "A separate calculation of its harmonic spectrum, by frozen waves, found no imaginary mode at its own wavevectors."]}, "run_times": {"this_property": ["Drawing of randomly displaced supercells: 2 s on 4 vCPUs (AMD EPYC).", "r²SCAN single point, 72 runs: from 8 s (104 atoms, 2 k-points) to 31 s (130 atoms, 6 k-points) on 16 vCPUs (AMD EPYC), summing to 18 min.", "r²SCAN single point, 2 runs (78 atoms, 2 k-points): 19 to 20 s each on 4 vCPUs (AMD EPYC).", "r²SCAN DFPT permittivity and Born charges with their ground state (26 atoms, 24 k-points, further k-points of its own for the field's response): 22 s on 16 vCPUs (AMD EPYC).", "phono3py and FourPhonon, phonon Boltzmann transport with three-phonon scattering and randomly sampled four-phonon processes, after a fit of force constants to given forces (26 atoms, 245 three-phonon q-points): 6.5 min on 16 vCPUs (AMD EPYC).", "Together these used 6.6 vCPU-hours."]}}